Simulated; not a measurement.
{"material": "amorphous Sc₀.₇B₀.₃O₁.₅ on 4H-SiC", "family": "amorphous insulators on GaN and silicon carbide", "design": {"channel": "4H-SiC", "host": "Sc", "guest": "B", "share": 0.3, "nitrogen": 0}, "what": "one periodic stack of amorphous Sc₀.₇B₀.₃O₁.₅ and 4H-SiC(0001), with two interfaces", "formula": "Sc28B12C120H24O72Si120", "method": "Quenched from the melt with the learned potential PET-MAD, and partly relaxed in r²SCAN with the channel's inner planes held. The barriers use this stack's line-up, HSE06 edges for the channel, and dielectric-dependent PBE0 edges for the vibrating glass. The channel is two mirrored halves, whose backs are capped with hydrogen and face each other across a gap.", "check_against_measurements": {"summary": "Barriers for holes were compared with 18 photoemission values from three groups, mostly of simple oxides on GaN. A change of insulator within one group's values was 0.63 eV off, against 1.03 eV for predicting no change, but among the metal oxides alone it was hardly better than predicting no change. Barriers for electrons failed the same check (1.6 eV off, no better than no change), and oxynitrides, the interface's own dipole and the other properties are unchecked.", "properties": {"barrier for holes": {"bar": "missed, with an error in a change of 0.63 eV, where 0.5 was allowed and predicting no change gives 1.03", "least_change_taken_as_resolved": "0.65 eV"}}, "failed": {"barrier for electrons": "an error in a change of 1.63 eV, against a bar of 0.50 and 1.60 for predicting no change"}}, "known_limit": "Against 12 measured cases on GaN and SiC, ten of this method's conduction edges were within about 0.8 eV, as often high as low. MgO's was about 3 eV too low, and that of an oxide of Al and Ti 1.5 eV too high. So a change in the barrier for electrons between insulators was no better than predicting none.", "caveats": ["By our own rule, a cell is partly crystallised if its cations' strongest Bragg peak is over half a perfect crystal's. Glassy ones have 0.15 to 0.4 of it, and some lie between.", "The hybrid's gaps of these glasses can miss those of real films by about 2 eV either way. Silica's is 9.9 eV against a measured 8.9 (Afanas'ev and Stesmans, 2000), and MgO's barriers on GaN are 2.3 eV for holes and 0.1 for electrons, against a measured 1.2 and 2.8 (Supardan and colleagues, 2019)."], "quench_ps": 13.8, "partly_crystallised": false, "strongest_bragg_peak_of_the_cations": 0.2, "barriers_ev": {"electrons": 1.025, "holes": 2.543}, "r2scan_gap_at_one_k_point_ev": 2.928, "largest_force_left_ev_angstrom": 0.07, "structure_from_learned_potential": {"lattice_angstrom": [[9.228, 5.328, 0.0], [-9.228, 5.328, 0.0], [0.0, 0.0, 43.242]], "sites_fractional": [["Si", 0.0002, 0.5068, 0.6338], ["Si", 0.1662, 0.8381, 0.636], ["Si", 0.0011, 0.0037, 0.6343], ["Si", 0.1719, 0.3385, 0.6339], ["Si", 0.3378, 0.6747, 0.6329], ["Si", 0.3334, 0.1681, 0.634], ["Si", 0.5075, 0.5069, 0.6321], ["Si", 0.6684, 0.8368, 0.6332], ["Si", 0.4977, 0.9985, 0.6323], ["Si", 0.6672, 0.3357, 0.6336], ["Si", 0.8344, 0.6716, 0.6332], ["Si", 0.8403, 0.1731, 0.6358], ["C", 0.1682, 0.6723, 0.6201], ["C", 0.3322, 0.0014, 0.6194], ["C", 0.1685, 0.1704, 0.6191], ["C", 0.3374, 0.506, 0.6197], ["C", 0.5027, 0.837, 0.6178], ["C", 0.5012, 0.3351, 0.6193], ["C", 0.6705, 0.672, 0.6178], ["C", 0.8351, 0.0055, 0.6198], ["C", 0.6687, 0.1684, 0.621], ["C", 0.8321, 0.5023, 0.619], ["C", 0.0022, 0.8371, 0.6196], ["C", 0.0038, 0.3395, 0.62], ["Si", 0.1667, 0.668, 0.576], ["Si", 0.3322, 0.9996, 0.5757], ["Si", 0.1668, 0.1671, 0.5757], ["Si", 0.3337, 0.501, 0.5756], ["Si", 0.5005, 0.8338, 0.5749], ["Si", 0.5002, 0.3334, 0.5755], ["Si", 0.6676, 0.6677, 0.575], ["Si", 0.8337, 0.0013, 0.576], ["Si", 0.6674, 0.1668, 0.5761], ["Si", 0.8328, 0.5003, 0.5755], ["Si", 0.0007, 0.8341, 0.5759], ["Si", 0.0006, 0.3341, 0.576], ["C", 0.1667, 0.5, 0.5611], ["C", 0.3333, 0.8333, 0.5611], ["C", 0.1667, 1.0, 0.5611], ["C", 0.3333, 0.3333, 0.5611], ["C", 0.5, 0.6667, 0.5611], ["C", 0.5, 0.1667, 0.5611], ["C", 0.6667, 0.5, 0.5611], ["C", 0.8333, 0.8333, 0.5611], ["C", 0.6667, 1.0, 0.5611], ["C", 0.8333, 0.3333, 0.5611], ["C", 0.0, 0.6667, 0.5611], ["C", 0.0, 0.1667, 0.5611], ["Si", 0.1667, 0.5, 0.5173], ["Si", 0.3333, 0.8333, 0.5173], ["Si", 0.1667, 1.0, 0.5173], ["Si", 0.3333, 0.3333, 0.5173], ["Si", 0.5, 0.6667, 0.5173], ["Si", 0.5, 0.1667, 0.5173], ["Si", 0.6667, 0.5, 0.5173], ["Si", 0.8333, 0.8333, 0.5173], ["Si", 0.6667, 1.0, 0.5173], ["Si", 0.8333, 0.3333, 0.5173], ["Si", 0.0, 0.6667, 0.5173], ["Si", 0.0, 0.1667, 0.5173], ["C", 0.1667, 0.6667, 0.5027], ["C", 0.3333, 0.0, 0.5027], ["C", 0.1667, 0.1667, 0.5027], ["C", 0.3333, 0.5, 0.5027], ["C", 0.5, 0.8333, 0.5027], ["C", 0.5, 0.3333, 0.5027], ["C", 0.6667, 0.6667, 0.5027], ["C", 0.8333, 0.0, 0.5027], ["C", 0.6667, 0.1667, 0.5027], ["C", 0.8333, 0.5, 0.5027], ["C", 0.0, 0.8333, 0.5027], ["C", 0.0, 0.3333, 0.5027], ["Si", 0.1667, 0.6667, 0.459], ["Si", 0.3333, 0.0, 0.459], ["Si", 0.1667, 0.1667, 0.459], ["Si", 0.3333, 0.5, 0.459], ["Si", 0.5, 0.8333, 0.459], ["Si", 0.5, 0.3333, 0.459], ["Si", 0.6667, 0.6667, 0.459], ["Si", 0.8333, 0.0, 0.459], ["Si", 0.6667, 0.1667, 0.459], ["Si", 0.8333, 0.5, 0.459], ["Si", 0.0, 0.8333, 0.459], ["Si", 0.0, 0.3333, 0.459], ["C", 1.0, 0.5, 0.4446], ["C", 0.1667, 0.8333, 0.4446], ["C", 0.0, 0.0, 0.4446], ["C", 0.1667, 0.3333, 0.4446], ["C", 0.3333, 0.6667, 0.4446], ["C", 0.3333, 0.1667, 0.4446], ["C", 0.5, 0.5, 0.4446], ["C", 0.6667, 0.8333, 0.4446], ["C", 0.5, 1.0, 0.4446], ["C", 0.6667, 0.3333, 0.4446], ["C", 0.8333, 0.6667, 0.4446], ["C", 0.8333, 0.1667, 0.4446], ["Si", 1.0, 0.5, 0.4008], ["Si", 0.1667, 0.8333, 0.4008], ["Si", 0.0, 0.0, 0.4008], ["Si", 0.1667, 0.3333, 0.4008], ["Si", 0.3333, 0.6667, 0.4008], ["Si", 0.3333, 0.1667, 0.4008], ["Si", 0.5, 0.5, 0.4008], ["Si", 0.6667, 0.8333, 0.4008], ["Si", 0.5, 1.0, 0.4008], ["Si", 0.6667, 0.3333, 0.4008], ["Si", 0.8333, 0.6667, 0.4008], ["Si", 0.8333, 0.1667, 0.4008], ["C", 0.1667, 0.6667, 0.3862], ["C", 0.3333, 0.0, 0.3862], ["C", 0.1667, 0.1667, 0.3862], ["C", 0.3333, 0.5, 0.3862], ["C", 0.5, 0.8333, 0.3862], ["C", 0.5, 0.3333, 0.3862], ["C", 0.6667, 0.6667, 0.3862], ["C", 0.8333, 0.0, 0.3862], ["C", 0.6667, 0.1667, 0.3862], ["C", 0.8333, 0.5, 0.3862], ["C", 0.0, 0.8333, 0.3862], ["C", 0.0, 0.3333, 0.3862], ["H", 0.1667, 0.6667, 0.3615], ["H", 0.3333, 0.0, 0.3615], ["H", 0.1667, 0.1667, 0.3615], ["H", 0.3333, 0.5, 0.3615], ["H", 0.5, 0.8333, 0.3615], ["H", 0.5, 0.3333, 0.3615], ["H", 0.6667, 0.6667, 0.3615], ["H", 0.8333, 0.0, 0.3615], ["H", 0.6667, 0.1667, 0.3615], ["H", 0.8333, 0.5, 0.3615], ["H", 0.0, 0.8333, 0.3615], ["H", 0.0, 0.3333, 0.3615], ["Si", 0.0008, 0.503, 0.9999], ["Si", 0.1639, 0.8267, 0.0], ["Si", 0.9991, 0.9981, 0.9975], ["Si", 0.1654, 0.3305, 0.0004], ["Si", 0.3296, 0.6594, 0.0024], ["Si", 0.3296, 0.1639, 0.9993], ["Si", 0.4972, 0.4966, 0.9999], ["Si", 0.663, 0.8299, 0.0001], ["Si", 0.4978, 0.9992, 0.0008], ["Si", 0.6625, 0.3291, 0.9989], ["Si", 0.8312, 0.6687, 0.997], ["Si", 0.8282, 0.1641, 0.0007], ["C", 0.1655, 0.6643, 0.016], ["C", 0.3295, 0.9963, 0.0139], ["C", 0.1627, 0.163, 0.0142], ["C", 0.3314, 0.4949, 0.0155], ["C", 0.497, 0.8312, 0.0148], ["C", 0.4982, 0.3309, 0.0144], ["C", 0.6646, 0.6643, 0.0141], ["C", 0.8322, 0.9976, 0.0136], ["C", 0.6638, 0.1653, 0.0151], ["C", 0.8307, 0.4996, 0.0124], ["C", 0.9988, 0.8323, 0.013], ["C", 0.9977, 0.333, 0.0138], ["Si", 0.1663, 0.6664, 0.0589], ["Si", 0.3324, 0.9993, 0.0579], ["Si", 0.1657, 0.1657, 0.0579], ["Si", 0.3332, 0.4987, 0.0587], ["Si", 0.4997, 0.8332, 0.0584], ["Si", 0.4999, 0.3331, 0.0579], ["Si", 0.6666, 0.6661, 0.0578], ["Si", 0.8336, 0.9995, 0.0578], ["Si", 0.6661, 0.1667, 0.0584], ["Si", 0.8326, 0.5002, 0.0572], ["Si", 0.9996, 0.8334, 0.0574], ["Si", 0.9996, 0.3335, 0.058], ["C", 0.1667, 0.5, 0.0727], ["C", 0.3333, 0.8333, 0.0727], ["C", 0.1667, 1.0, 0.0727], ["C", 0.3333, 0.3333, 0.0727], ["C", 0.5, 0.6667, 0.0727], ["C", 0.5, 0.1667, 0.0727], ["C", 0.6667, 0.5, 0.0727], ["C", 0.8333, 0.8333, 0.0727], ["C", 0.6667, 1.0, 0.0727], ["C", 0.8333, 0.3333, 0.0727], ["C", 0.0, 0.6667, 0.0727], ["C", 0.0, 0.1667, 0.0727], ["Si", 0.1667, 0.5, 0.1165], ["Si", 0.3333, 0.8333, 0.1165], ["Si", 0.1667, 1.0, 0.1165], ["Si", 0.3333, 0.3333, 0.1165], ["Si", 0.5, 0.6667, 0.1165], ["Si", 0.5, 0.1667, 0.1165], ["Si", 0.6667, 0.5, 0.1165], ["Si", 0.8333, 0.8333, 0.1165], ["Si", 0.6667, 1.0, 0.1165], ["Si", 0.8333, 0.3333, 0.1165], ["Si", 0.0, 0.6667, 0.1165], ["Si", 0.0, 0.1667, 0.1165], ["C", 0.1667, 0.6667, 0.131], ["C", 0.3333, 0.0, 0.131], ["C", 0.1667, 0.1667, 0.131], ["C", 0.3333, 0.5, 0.131], ["C", 0.5, 0.8333, 0.131], ["C", 0.5, 0.3333, 0.131], ["C", 0.6667, 0.6667, 0.131], ["C", 0.8333, 0.0, 0.131], ["C", 0.6667, 0.1667, 0.131], ["C", 0.8333, 0.5, 0.131], ["C", 0.0, 0.8333, 0.131], ["C", 0.0, 0.3333, 0.131], ["Si", 0.1667, 0.6667, 0.1747], ["Si", 0.3333, 0.0, 0.1747], ["Si", 0.1667, 0.1667, 0.1747], ["Si", 0.3333, 0.5, 0.1747], ["Si", 0.5, 0.8333, 0.1747], ["Si", 0.5, 0.3333, 0.1747], ["Si", 0.6667, 0.6667, 0.1747], ["Si", 0.8333, 0.0, 0.1747], ["Si", 0.6667, 0.1667, 0.1747], ["Si", 0.8333, 0.5, 0.1747], ["Si", 0.0, 0.8333, 0.1747], ["Si", 0.0, 0.3333, 0.1747], ["C", 1.0, 0.5, 0.1891], ["C", 0.1667, 0.8333, 0.1891], ["C", 0.0, 0.0, 0.1891], ["C", 0.1667, 0.3333, 0.1891], ["C", 0.3333, 0.6667, 0.1891], ["C", 0.3333, 0.1667, 0.1891], ["C", 0.5, 0.5, 0.1891], ["C", 0.6667, 0.8333, 0.1891], ["C", 0.5, 1.0, 0.1891], ["C", 0.6667, 0.3333, 0.1891], ["C", 0.8333, 0.6667, 0.1891], ["C", 0.8333, 0.1667, 0.1891], ["Si", 1.0, 0.5, 0.2329], ["Si", 0.1667, 0.8333, 0.2329], ["Si", 0.0, 0.0, 0.2329], ["Si", 0.1667, 0.3333, 0.2329], ["Si", 0.3333, 0.6667, 0.2329], ["Si", 0.3333, 0.1667, 0.2329], ["Si", 0.5, 0.5, 0.2329], ["Si", 0.6667, 0.8333, 0.2329], ["Si", 0.5, 1.0, 0.2329], ["Si", 0.6667, 0.3333, 0.2329], ["Si", 0.8333, 0.6667, 0.2329], ["Si", 0.8333, 0.1667, 0.2329], ["C", 0.1667, 0.6667, 0.2475], ["C", 0.3333, 0.0, 0.2475], ["C", 0.1667, 0.1667, 0.2475], ["C", 0.3333, 0.5, 0.2475], ["C", 0.5, 0.8333, 0.2475], ["C", 0.5, 0.3333, 0.2475], ["C", 0.6667, 0.6667, 0.2475], ["C", 0.8333, 0.0, 0.2475], ["C", 0.6667, 0.1667, 0.2475], ["C", 0.8333, 0.5, 0.2475], ["C", 0.0, 0.8333, 0.2475], ["C", 0.0, 0.3333, 0.2475], ["H", 0.1667, 0.6667, 0.2722], ["H", 0.3333, 0.0, 0.2722], ["H", 0.1667, 0.1667, 0.2722], ["H", 0.3333, 0.5, 0.2722], ["H", 0.5, 0.8333, 0.2722], ["H", 0.5, 0.3333, 0.2722], ["H", 0.6667, 0.6667, 0.2722], ["H", 0.8333, 0.0, 0.2722], ["H", 0.6667, 0.1667, 0.2722], ["H", 0.8333, 0.5, 0.2722], ["H", 0.0, 0.8333, 0.2722], ["H", 0.0, 0.3333, 0.2722], ["B", 0.9354, 0.7072, 0.852], ["O", 0.6587, 0.8258, 0.6703], ["O", 0.1503, 0.3384, 0.8381], ["O", 0.1627, 0.8418, 0.6748], ["O", 0.0698, 0.3574, 0.9106], ["B", 0.6204, 0.1967, 0.7537], ["Sc", 0.5318, 0.4068, 0.8694], ["O", 0.1562, 0.7972, 0.9619], ["O", 0.8256, 0.1944, 0.9039], ["O", 0.6327, 0.4878, 0.9079], ["O", 0.6486, 0.3095, 0.9609], ["O", 0.9941, 0.0797, 0.8948], ["Sc", 0.1131, 0.6441, 0.8762], ["O", 0.5178, 0.1885, 0.9038], ["O", 0.4665, 0.6555, 0.9137], ["Sc", 0.4805, 0.8181, 0.9408], ["Sc", 0.8329, 0.3834, 0.8353], ["O", 0.6999, 0.0544, 0.7892], ["O", 0.504, 0.0357, 0.8202], ["O", 0.871, 0.7906, 0.7262], ["O", 0.3658, 0.1969, 0.8499], ["O", 0.7498, 0.48, 0.7168], ["Sc", 0.2752, 0.4828, 0.9275], ["Sc", 0.4046, 0.5668, 0.7725], ["O", 0.295, 0.5786, 0.8167], ["Sc", 0.3473, 0.0362, 0.7076], ["O", 0.4863, 0.0778, 0.7492], ["O", 0.2121, 0.2126, 0.7227], ["O", 0.7789, 0.8333, 0.9034], ["O", 0.6989, 0.8628, 0.7323], ["O", 0.7343, 0.2022, 0.7369], ["B", 0.9447, 0.3283, 0.8966], ["Sc", 0.888, 0.1861, 0.7669], ["Sc", 0.6702, 0.691, 0.6991], ["O", 0.9422, 0.0397, 0.7427], ["Sc", 0.1893, 0.1494, 0.7653], ["O", 0.6717, 0.329, 0.6726], ["Sc", 0.3473, 0.8041, 0.8109], ["O", 0.2013, 0.0102, 0.893], ["O", 0.3247, 0.646, 0.9647], ["B", 0.236, 0.4908, 0.8417], ["O", 0.97, 0.6109, 0.8374], ["B", 0.8416, 0.8972, 0.735], ["O", 0.1625, 0.3286, 0.9624], ["O", 0.869, 0.7694, 0.8377], ["B", 0.652, 0.0748, 0.8181], ["O", 0.6472, 0.82, 0.9623], ["O", 0.9837, 0.7374, 0.8827], ["B", 0.0597, 0.2934, 0.812], ["B", 0.6376, 0.3722, 0.7003], ["B", 0.1021, 0.4799, 0.7366], ["O", 0.5053, 0.9992, 0.9626], ["Sc", 0.6733, 0.7118, 0.8251], ["O", 0.6142, 0.6071, 0.7852], ["Sc", 0.7607, 0.9941, 0.8795], ["O", 0.3379, 0.1671, 0.6716], ["O", 0.0573, 0.1893, 0.7935], ["O", 0.0256, 0.5331, 0.962], ["O", 0.2143, 0.8024, 0.7806], ["O", 0.8201, 0.1633, 0.9627], ["B", 0.221, 0.9251, 0.7715], ["O", 0.5646, 0.9443, 0.9017], ["Sc", 0.596, 0.454, 0.7571], ["Sc", 0.989, 0.6994, 0.7029], ["Sc", 0.46, 0.7238, 0.8714], ["O", 0.3934, 0.8486, 0.716], ["Sc", 0.5563, 0.9226, 0.7484], ["O", 0.0307, 0.5528, 0.7287], ["Sc", 0.3667, 0.3687, 0.6989], ["O", 0.3334, 0.3398, 0.9033], ["O", 0.311, 0.814, 0.8585], ["O", 0.2562, 0.0378, 0.7925], ["Sc", 0.8728, 0.363, 0.7029], ["O", 0.6322, 0.8596, 0.8451], ["O", 0.4927, 0.4927, 0.9617], ["O", 0.4713, 0.9702, 0.6705], ["O", 0.1857, 0.3393, 0.6719], ["O", 0.643, 0.2999, 0.7754], ["O", 0.1811, 0.6674, 0.9201], ["O", 0.013, 0.3253, 0.7297], ["Sc", 0.6638, 0.6603, 0.9315], ["O", 0.0007, 0.0119, 0.6715], ["Sc", 0.6483, 0.1528, 0.9316], ["O", 0.8333, 0.6767, 0.6711], ["Sc", 0.1962, 0.1827, 0.8762], ["O", 0.7475, 0.1517, 0.8412], ["O", 0.8643, 0.1963, 0.6739], ["Sc", 0.9842, 0.1731, 0.9376], ["O", 0.5243, 0.5125, 0.6696], ["O", 0.52, 0.575, 0.8532], ["O", 0.472, 0.7765, 0.7798], ["O", 0.3522, 0.7023, 0.6709], ["O", 0.4989, 0.5394, 0.729], ["B", 0.4067, 0.8326, 0.6856], ["Sc", 0.3824, 0.0322, 0.875], ["O", 0.9364, 0.4213, 0.8768], ["Sc", 0.4773, 0.3163, 0.9354], ["O", 0.6429, 0.3724, 0.8352], ["Sc", 0.9899, 0.8958, 0.9134], ["O", 0.1907, 0.9538, 0.7416], ["O", 0.509, 0.2943, 0.7153], ["O", 0.3304, 0.1659, 0.9623], ["O", 0.2489, 0.545, 0.8705], ["O", 0.8288, 0.685, 0.9595], ["O", 0.3907, 0.3259, 0.7786], ["B", 0.1222, 0.6647, 0.9483], ["O", 0.9992, 0.0054, 0.9589], ["Sc", 0.0302, 0.1669, 0.6992], ["Sc", 0.4606, 0.2107, 0.8078], ["O", 0.9692, 0.3439, 0.8036], ["O", 0.9867, 0.5189, 0.6712], ["O", 0.2312, 0.522, 0.7485]]}, "structure_after_r2scan": {"lattice_angstrom": [[9.228, 5.328, 0.0], [-9.228, 5.328, 0.0], [0.0, 0.0, 43.242]], "sites_fractional": [["Si", 0.9999, 0.5052, 0.6338], ["Si", 0.166, 0.8362, 0.6356], ["Si", 0.0007, 0.0023, 0.6343], ["Si", 0.1717, 0.3369, 0.6339], ["Si", 0.3372, 0.673, 0.6328], ["Si", 0.3328, 0.1661, 0.634], ["Si", 0.5069, 0.5051, 0.6321], ["Si", 0.6678, 0.835, 0.6333], ["Si", 0.4977, 0.9972, 0.6322], ["Si", 0.6667, 0.3339, 0.6335], ["Si", 0.834, 0.6698, 0.633], ["Si", 0.84, 0.1717, 0.6358], ["C", 0.1679, 0.6704, 0.62], ["C", 0.3326, 0.0004, 0.6194], ["C", 0.1682, 0.1687, 0.6192], ["C", 0.3371, 0.5047, 0.6198], ["C", 0.5025, 0.8357, 0.6179], ["C", 0.5007, 0.3336, 0.6194], ["C", 0.6699, 0.6704, 0.6179], ["C", 0.8347, 0.0038, 0.6199], ["C", 0.6684, 0.1669, 0.621], ["C", 0.8318, 0.5007, 0.619], ["C", 0.0018, 0.8358, 0.6196], ["C", 0.0038, 0.3384, 0.6202], ["Si", 0.1667, 0.6675, 0.5759], ["Si", 0.3322, 0.9995, 0.5756], ["Si", 0.1667, 0.1667, 0.5757], ["Si", 0.3337, 0.5008, 0.5756], ["Si", 0.5005, 0.8336, 0.575], ["Si", 0.5001, 0.3331, 0.5755], ["Si", 0.6675, 0.6675, 0.575], ["Si", 0.8336, 0.001, 0.576], ["Si", 0.6673, 0.1664, 0.576], ["Si", 0.8327, 0.5, 0.5755], ["Si", 0.0006, 0.8339, 0.5759], ["Si", 0.0006, 0.3339, 0.576], ["C", 0.1667, 0.5, 0.5611], ["C", 0.3333, 0.8333, 0.5611], ["C", 0.1667, 1.0, 0.5611], ["C", 0.3333, 0.3333, 0.5611], ["C", 0.5, 0.6667, 0.5611], ["C", 0.5, 0.1667, 0.5611], ["C", 0.6667, 0.5, 0.5611], ["C", 0.8333, 0.8333, 0.5611], ["C", 0.6667, 1.0, 0.5611], ["C", 0.8333, 0.3333, 0.5611], ["C", 0.0, 0.6667, 0.5611], ["C", 0.0, 0.1667, 0.5611], ["Si", 0.1667, 0.5, 0.5173], ["Si", 0.3333, 0.8333, 0.5173], ["Si", 0.1667, 1.0, 0.5173], ["Si", 0.3333, 0.3333, 0.5173], ["Si", 0.5, 0.6667, 0.5173], ["Si", 0.5, 0.1667, 0.5173], ["Si", 0.6667, 0.5, 0.5173], ["Si", 0.8333, 0.8333, 0.5173], ["Si", 0.6667, 1.0, 0.5173], ["Si", 0.8333, 0.3333, 0.5173], ["Si", 0.0, 0.6667, 0.5173], ["Si", 0.0, 0.1667, 0.5173], ["C", 0.1667, 0.6667, 0.5027], ["C", 0.3333, 0.0, 0.5027], ["C", 0.1667, 0.1667, 0.5027], ["C", 0.3333, 0.5, 0.5027], ["C", 0.5, 0.8333, 0.5027], ["C", 0.5, 0.3333, 0.5027], ["C", 0.6667, 0.6667, 0.5027], ["C", 0.8333, 0.0, 0.5027], ["C", 0.6667, 0.1667, 0.5027], ["C", 0.8333, 0.5, 0.5027], ["C", 0.0, 0.8333, 0.5027], ["C", 0.0, 0.3333, 0.5027], ["Si", 0.1667, 0.6667, 0.459], ["Si", 0.3333, 0.0, 0.459], ["Si", 0.1667, 0.1667, 0.459], ["Si", 0.3333, 0.5, 0.459], ["Si", 0.5, 0.8333, 0.459], ["Si", 0.5, 0.3333, 0.459], ["Si", 0.6667, 0.6667, 0.459], ["Si", 0.8333, 0.0, 0.459], ["Si", 0.6667, 0.1667, 0.459], ["Si", 0.8333, 0.5, 0.459], ["Si", 0.0, 0.8333, 0.459], ["Si", 0.0, 0.3333, 0.459], ["C", 1.0, 0.5, 0.4446], ["C", 0.1667, 0.8333, 0.4446], ["C", 0.0, 0.0, 0.4446], ["C", 0.1667, 0.3333, 0.4446], ["C", 0.3333, 0.6667, 0.4446], ["C", 0.3333, 0.1667, 0.4446], ["C", 0.5, 0.5, 0.4446], ["C", 0.6667, 0.8333, 0.4446], ["C", 0.5, 1.0, 0.4446], ["C", 0.6667, 0.3333, 0.4446], ["C", 0.8333, 0.6667, 0.4446], ["C", 0.8333, 0.1667, 0.4446], ["Si", 1.0, 0.5, 0.4008], ["Si", 0.1667, 0.8333, 0.4008], ["Si", 0.0, 0.0, 0.4008], ["Si", 0.1667, 0.3333, 0.4008], ["Si", 0.3333, 0.6667, 0.4008], ["Si", 0.3333, 0.1667, 0.4008], ["Si", 0.5, 0.5, 0.4008], ["Si", 0.6667, 0.8333, 0.4008], ["Si", 0.5, 1.0, 0.4008], ["Si", 0.6667, 0.3333, 0.4008], ["Si", 0.8333, 0.6667, 0.4008], ["Si", 0.8333, 0.1667, 0.4008], ["C", 0.1667, 0.6667, 0.3862], ["C", 0.3333, 0.0, 0.3862], ["C", 0.1667, 0.1667, 0.3862], ["C", 0.3333, 0.5, 0.3862], ["C", 0.5, 0.8333, 0.3862], ["C", 0.5, 0.3333, 0.3862], ["C", 0.6667, 0.6667, 0.3862], ["C", 0.8333, 0.0, 0.3862], ["C", 0.6667, 0.1667, 0.3862], ["C", 0.8333, 0.5, 0.3862], ["C", 0.0, 0.8333, 0.3862], ["C", 0.0, 0.3333, 0.3862], ["H", 0.1667, 0.6667, 0.3615], ["H", 0.3333, 0.0, 0.3615], ["H", 0.1667, 0.1667, 0.3615], ["H", 0.3333, 0.5, 0.3615], ["H", 0.5, 0.8333, 0.3615], ["H", 0.5, 0.3333, 0.3615], ["H", 0.6667, 0.6667, 0.3615], ["H", 0.8333, 0.0, 0.3615], ["H", 0.6667, 0.1667, 0.3615], ["H", 0.8333, 0.5, 0.3615], ["H", 0.0, 0.8333, 0.3615], ["H", 0.0, 0.3333, 0.3615], ["Si", 0.0011, 0.5024, 0.0001], ["Si", 0.1639, 0.8262, 0.0003], ["Si", 0.9994, 0.9971, 0.9979], ["Si", 0.1655, 0.3296, 0.001], ["Si", 0.3296, 0.6588, 0.0023], ["Si", 0.3297, 0.1628, 0.9995], ["Si", 0.4968, 0.4957, 1.0], ["Si", 0.6633, 0.8291, 0.0003], ["Si", 0.4984, 0.9985, 0.0009], ["Si", 0.6634, 0.3284, 0.9992], ["Si", 0.8316, 0.6675, 0.9974], ["Si", 0.8292, 0.1637, 0.001], ["C", 0.1659, 0.6639, 0.016], ["C", 0.33, 0.9956, 0.0138], ["C", 0.1633, 0.1623, 0.0144], ["C", 0.3316, 0.4946, 0.0155], ["C", 0.4972, 0.8304, 0.0148], ["C", 0.4985, 0.3303, 0.0143], ["C", 0.6646, 0.6634, 0.0141], ["C", 0.8323, 0.9969, 0.0137], ["C", 0.6644, 0.1645, 0.0151], ["C", 0.8312, 0.4988, 0.0125], ["C", 0.9991, 0.8315, 0.0132], ["C", 0.9981, 0.3326, 0.0139], ["Si", 0.1664, 0.6663, 0.0588], ["Si", 0.3324, 0.999, 0.0579], ["Si", 0.1658, 0.1654, 0.058], ["Si", 0.3332, 0.4987, 0.0587], ["Si", 0.4995, 0.8329, 0.0584], ["Si", 0.4999, 0.333, 0.0579], ["Si", 0.6665, 0.6658, 0.0578], ["Si", 0.8335, 0.9992, 0.0578], ["Si", 0.6662, 0.1665, 0.0585], ["Si", 0.8326, 0.4999, 0.0573], ["Si", 0.9997, 0.8333, 0.0575], ["Si", 0.9996, 0.3335, 0.058], ["C", 0.1667, 0.5, 0.0727], ["C", 0.3333, 0.8333, 0.0727], ["C", 0.1667, 1.0, 0.0727], ["C", 0.3333, 0.3333, 0.0727], ["C", 0.5, 0.6667, 0.0727], ["C", 0.5, 0.1667, 0.0727], ["C", 0.6667, 0.5, 0.0727], ["C", 0.8333, 0.8333, 0.0727], ["C", 0.6667, 1.0, 0.0727], ["C", 0.8333, 0.3333, 0.0727], ["C", 0.0, 0.6667, 0.0727], ["C", 0.0, 0.1667, 0.0727], ["Si", 0.1667, 0.5, 0.1165], ["Si", 0.3333, 0.8333, 0.1165], ["Si", 0.1667, 1.0, 0.1165], ["Si", 0.3333, 0.3333, 0.1165], ["Si", 0.5, 0.6667, 0.1165], ["Si", 0.5, 0.1667, 0.1165], ["Si", 0.6667, 0.5, 0.1165], ["Si", 0.8333, 0.8333, 0.1165], ["Si", 0.6667, 1.0, 0.1165], ["Si", 0.8333, 0.3333, 0.1165], ["Si", 0.0, 0.6667, 0.1165], ["Si", 0.0, 0.1667, 0.1165], ["C", 0.1667, 0.6667, 0.131], ["C", 0.3333, 0.0, 0.131], ["C", 0.1667, 0.1667, 0.131], ["C", 0.3333, 0.5, 0.131], ["C", 0.5, 0.8333, 0.131], ["C", 0.5, 0.3333, 0.131], ["C", 0.6667, 0.6667, 0.131], ["C", 0.8333, 0.0, 0.131], ["C", 0.6667, 0.1667, 0.131], ["C", 0.8333, 0.5, 0.131], ["C", 0.0, 0.8333, 0.131], ["C", 0.0, 0.3333, 0.131], ["Si", 0.1667, 0.6667, 0.1747], ["Si", 0.3333, 0.0, 0.1747], ["Si", 0.1667, 0.1667, 0.1747], ["Si", 0.3333, 0.5, 0.1747], ["Si", 0.5, 0.8333, 0.1747], ["Si", 0.5, 0.3333, 0.1747], ["Si", 0.6667, 0.6667, 0.1747], ["Si", 0.8333, 0.0, 0.1747], ["Si", 0.6667, 0.1667, 0.1747], ["Si", 0.8333, 0.5, 0.1747], ["Si", 0.0, 0.8333, 0.1747], ["Si", 0.0, 0.3333, 0.1747], ["C", 1.0, 0.5, 0.1891], ["C", 0.1667, 0.8333, 0.1891], ["C", 0.0, 0.0, 0.1891], ["C", 0.1667, 0.3333, 0.1891], ["C", 0.3333, 0.6667, 0.1891], ["C", 0.3333, 0.1667, 0.1891], ["C", 0.5, 0.5, 0.1891], ["C", 0.6667, 0.8333, 0.1891], ["C", 0.5, 1.0, 0.1891], ["C", 0.6667, 0.3333, 0.1891], ["C", 0.8333, 0.6667, 0.1891], ["C", 0.8333, 0.1667, 0.1891], ["Si", 1.0, 0.5, 0.2329], ["Si", 0.1667, 0.8333, 0.2329], ["Si", 0.0, 0.0, 0.2329], ["Si", 0.1667, 0.3333, 0.2329], ["Si", 0.3333, 0.6667, 0.2329], ["Si", 0.3333, 0.1667, 0.2329], ["Si", 0.5, 0.5, 0.2329], ["Si", 0.6667, 0.8333, 0.2329], ["Si", 0.5, 1.0, 0.2329], ["Si", 0.6667, 0.3333, 0.2329], ["Si", 0.8333, 0.6667, 0.2329], ["Si", 0.8333, 0.1667, 0.2329], ["C", 0.1667, 0.6667, 0.2475], ["C", 0.3333, 0.0, 0.2475], ["C", 0.1667, 0.1667, 0.2475], ["C", 0.3333, 0.5, 0.2475], ["C", 0.5, 0.8333, 0.2475], ["C", 0.5, 0.3333, 0.2475], ["C", 0.6667, 0.6667, 0.2475], ["C", 0.8333, 0.0, 0.2475], ["C", 0.6667, 0.1667, 0.2475], ["C", 0.8333, 0.5, 0.2475], ["C", 0.0, 0.8333, 0.2475], ["C", 0.0, 0.3333, 0.2475], ["H", 0.1667, 0.6667, 0.2722], ["H", 0.3333, 0.0, 0.2722], ["H", 0.1667, 0.1667, 0.2722], ["H", 0.3333, 0.5, 0.2722], ["H", 0.5, 0.8333, 0.2722], ["H", 0.5, 0.3333, 0.2722], ["H", 0.6667, 0.6667, 0.2722], ["H", 0.8333, 0.0, 0.2722], ["H", 0.6667, 0.1667, 0.2722], ["H", 0.8333, 0.5, 0.2722], ["H", 0.0, 0.8333, 0.2722], ["H", 0.0, 0.3333, 0.2722], ["B", 0.9401, 0.7064, 0.8516], ["O", 0.6576, 0.8228, 0.6705], ["O", 0.1576, 0.3361, 0.8379], ["O", 0.1627, 0.8375, 0.6745], ["O", 0.0769, 0.3554, 0.9108], ["B", 0.6255, 0.1939, 0.7541], ["Sc", 0.5373, 0.4041, 0.8699], ["O", 0.1559, 0.7961, 0.9621], ["O", 0.832, 0.1946, 0.9041], ["O", 0.6352, 0.4863, 0.9086], ["O", 0.6505, 0.3087, 0.9612], ["O", 0.9988, 0.0781, 0.8949], ["Sc", 0.1176, 0.6431, 0.8761], ["O", 0.5222, 0.1881, 0.9043], ["O", 0.4691, 0.6544, 0.9141], ["Sc", 0.4823, 0.8177, 0.941], ["Sc", 0.8394, 0.3816, 0.835], ["O", 0.7066, 0.0513, 0.7893], ["O", 0.5107, 0.0323, 0.8203], ["O", 0.873, 0.787, 0.726], ["O", 0.3714, 0.1941, 0.8505], ["O", 0.7467, 0.4738, 0.7168], ["Sc", 0.2815, 0.4783, 0.9287], ["Sc", 0.4068, 0.5648, 0.7721], ["O", 0.303, 0.5774, 0.8172], ["Sc", 0.3548, 0.036, 0.7072], ["O", 0.4915, 0.0753, 0.7497], ["O", 0.2107, 0.2169, 0.7238], ["O", 0.7828, 0.8324, 0.9037], ["O", 0.6965, 0.8525, 0.7325], ["O", 0.7382, 0.1984, 0.7373], ["B", 0.9524, 0.3271, 0.8965], ["Sc", 0.8939, 0.1844, 0.7668], ["Sc", 0.6696, 0.6866, 0.6986], ["O", 0.9379, 0.0353, 0.7421], ["Sc", 0.1979, 0.1481, 0.7656], ["O", 0.6703, 0.3241, 0.6726], ["Sc", 0.3525, 0.8018, 0.8111], ["O", 0.2059, 0.0094, 0.8938], ["O", 0.3256, 0.6457, 0.9645], ["B", 0.2419, 0.4884, 0.8419], ["O", 0.9748, 0.6095, 0.8374], ["B", 0.8409, 0.8918, 0.7346], ["O", 0.1632, 0.3264, 0.9629], ["O", 0.8724, 0.7668, 0.837], ["B", 0.6582, 0.071, 0.8181], ["O", 0.6476, 0.8185, 0.9625], ["O", 0.988, 0.7381, 0.8822], ["B", 0.0665, 0.2907, 0.8119], ["B", 0.635, 0.3659, 0.7002], ["B", 0.102, 0.4805, 0.737], ["O", 0.5078, 0.9986, 0.9626], ["Sc", 0.6771, 0.7116, 0.8245], ["O", 0.614, 0.6009, 0.7854], ["Sc", 0.7651, 0.9935, 0.8797], ["O", 0.3365, 0.1636, 0.6719], ["O", 0.0631, 0.186, 0.7933], ["O", 0.0261, 0.5322, 0.9621], ["O", 0.2235, 0.8019, 0.7799], ["O", 0.8237, 0.1632, 0.9629], ["B", 0.23, 0.9254, 0.7716], ["O", 0.5712, 0.9456, 0.9022], ["Sc", 0.5976, 0.4495, 0.7572], ["Sc", 0.9906, 0.6971, 0.7018], ["Sc", 0.4654, 0.7201, 0.8715], ["O", 0.398, 0.8471, 0.7161], ["Sc", 0.5606, 0.9201, 0.7484], ["O", 0.0299, 0.5521, 0.7289], ["Sc", 0.3652, 0.3637, 0.6986], ["O", 0.3376, 0.3376, 0.9037], ["O", 0.3167, 0.8118, 0.8588], ["O", 0.2621, 0.0343, 0.7934], ["Sc", 0.8728, 0.3605, 0.7025], ["O", 0.6362, 0.8586, 0.8452], ["O", 0.4904, 0.4906, 0.9616], ["O", 0.472, 0.9686, 0.6707], ["O", 0.1854, 0.3361, 0.6719], ["O", 0.6486, 0.2976, 0.7756], ["O", 0.178, 0.6676, 0.9199], ["O", 0.0144, 0.3262, 0.7297], ["Sc", 0.6663, 0.6593, 0.932], ["O", 0.001, 0.01, 0.6716], ["Sc", 0.6539, 0.1534, 0.9322], ["O", 0.8325, 0.6734, 0.6709], ["Sc", 0.2011, 0.1815, 0.8763], ["O", 0.7532, 0.1498, 0.8412], ["O", 0.8637, 0.1943, 0.674], ["Sc", 0.9872, 0.1712, 0.938], ["O", 0.5233, 0.5091, 0.6698], ["O", 0.5276, 0.574, 0.8532], ["O", 0.4794, 0.7752, 0.7803], ["O", 0.351, 0.6998, 0.6709], ["O", 0.4977, 0.5325, 0.7293], ["B", 0.4081, 0.8301, 0.6855], ["Sc", 0.3863, 0.03, 0.8759], ["O", 0.9445, 0.4195, 0.8764], ["Sc", 0.4796, 0.313, 0.936], ["O", 0.6483, 0.367, 0.8358], ["Sc", 0.9939, 0.8944, 0.9135], ["O", 0.2022, 0.9596, 0.7419], ["O", 0.5067, 0.2865, 0.7154], ["O", 0.3303, 0.1639, 0.9625], ["O", 0.2537, 0.5425, 0.8707], ["O", 0.8291, 0.6826, 0.9599], ["O", 0.3962, 0.3197, 0.7792], ["B", 0.1212, 0.6638, 0.9484], ["O", 0.9997, 0.0041, 0.9593], ["Sc", 0.0295, 0.1648, 0.6991], ["Sc", 0.4669, 0.2068, 0.8085], ["O", 0.9759, 0.3414, 0.8037], ["O", 0.9865, 0.5171, 0.6713], ["O", 0.2295, 0.5227, 0.7498]]}, "definitions": "The barrier for holes is the channel's valence edge less the insulator's, and that for electrons is the insulator's conduction edge less the channel's. By our own rule, the glass's valence edge passes over one filled level for every 20 anions, which in oxides usually puts it 0.2 to 0.7 eV under the highest, and with nitrogen can put it further. Its conduction edge passes over up to as many empty levels that are spread over fewer than ten atoms.", "run_times": ["r²SCAN and HSE06 on the channel's crystal (8 atoms): 8 s on 16 vCPUs (Intel Xeon).", "melt, quench and vibrations of the glass with PET-MAD, 6 runs (115 atoms): 2,569 to 2,787 s each on 4 vCPUs (AMD EPYC).", "r²SCAN relaxation of the glass in the DFT code, 6 runs (115 atoms): 345 to 690 s each on 16 vCPUs (Intel Xeon).", "levels of the glass in the DFT code, once with HSE06 and twice with dielectric-dependent PBE0, 6 runs (115 atoms): 360 to 663 s each on 16 vCPUs (Intel Xeon).", "melt and quench of the insulator on the channel with PET-MAD, 10 runs (280 atoms): 1,149 to 1,436 s each on 16 vCPUs (AMD EPYC).", "r²SCAN relaxation of the stack in the DFT code, 10 runs (376 atoms): 237 to 563 s each on 16 vCPUs (Intel Xeon)."]}